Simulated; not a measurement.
{"formula": "TlCl3", "space_group": "C2/m", "property": "Bader charges", "method": {"name": "r²SCAN+rVV10, with Bader's analysis of the density", "program": "our DFT code", "known_error": "In our tests on over 100 crystals, our DFT code's and VASP's mean charges of an element differed by 0.01 e in the median, and by about 0.3 e at most, in perchlorates, where our DFT code's match a calculation with all the electrons."}, "notes": ["A Bader charge is not an oxidation state: in a salt it's usually smaller, and in an alloy it also counts how the atoms share the space.", "Our own script averages the atoms' charges, and gives any maximum of the density on a bond between two like atoms of a non-metal or metalloid to those atoms.", "The values leave out spin–orbit coupling.", "The remaining notes are on the crystal's structure and ground state.", "The gap of a halide in r²SCAN+rVV10 is typically 25 to 35% too narrow, by our tests."], "structure": {"cell": {"a": 6.576, "b": 11.373, "c": 6.296, "beta": 109.95}, "sites": [["Tl", "4g", 0, 0.1664, 0], ["Cl", "4i", 0.2326, 0, 0.2535], ["Cl", "8j", 0.2457, 0.1731, 0.7511]], "relaxed_in": "r²SCAN+rVV10", "starting_structure": "a calculated one from the Materials Project"}, "values": {"mean_charges_e": {"Tl": 1.39, "Cl": -0.46}, "mean_basin_volumes_Å3": {"Tl": 17.6, "Cl": 30.7}}, "ground_state": {"method": "r²SCAN+rVV10", "program": "our DFT code", "energy_above_hull_meV_per_atom": 0, "magnetic_order": "none"}, "run_times": {"this_property": ["Our DFT code, r²SCAN+rVV10 single point with Bader charges (8 atoms, 192 k-points): 40 s on 4 vCPUs (Intel Xeon)."]}}